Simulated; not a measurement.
{"formula": "ZnTe", "space_group": "F-43m", "property": "sound speeds, the Debye temperature, and rough estimates of the thermal conductivity", "method": {"name": "Christoffel's equation for sound, starting from the crystal as relaxed in vdW-DF-cx", "program": "VASP 6.6.1", "run_in": "vdW-DF-cx", "by_quantity": ["Debye temperature, longitudinal speed of sound, transverse speed of sound: vdW-DF-cx, from the elastic constants"], "in_general": "The elastic constants, from strained cells in the ground state's own method, give the speeds and the Debye temperature. Cahill's model gives the conductivity of a glass, and Slack's formula a rough one for the crystal, with no scattering calculated and the anharmonicity guessed from Poisson's ratio. In our test on 51 measured crystals, with r²SCAN's elastic constants, Slack's was typically off by a factor of 2.6, either way. The ground state's own program gives the stresses. Our own scripts fit the elastic constants to them, and apply the published formulas."}, "values": {"longitudinal_sound_speed_of_a_polycrystal_in_km/s": 3.73, "shear_sound_speed_of_a_polycrystal_in_km/s": 2.01, "Debye_mean_of_the_sound_speeds_in_km/s": 2.22, "highest_sound_speed_in_any_direction_in_km/s": 3.98, "lowest_sound_speed_in_any_direction_in_km/s": 1.6, "acoustic_impedance_of_a_polycrystal_in_MRayl": 21.1, "Debye_temperature_from_the_elastic_constants_in_K": 217, "least_lattice_thermal_conductivity_at_300_K_by_Cahill's_model_in_W/(m_K)": 0.45, "lattice_thermal_conductivity_at_300_K_by_Slack's_formula_in_W/(m_K)": 6.4}, "structure": {"cell": {"a": 6.096}, "sites": [["Zn", "4a", 0, 0, 0], ["Te", "4c", 0.25, 0.25, 0.25]], "relaxed_in": "vdW-DF-cx", "starting_structure": "a measured one from the Crystallography Open Database"}, "notes_on_the_results": {"notes": ["Sound, from the elastic constants by VASP's vdW-DF-cx: in a polycrystal 3.73 km/s lengthwise and 2.01 in shear, from a bulk modulus of 48.4 GPa, a shear modulus of 22.9 GPa and a density of 5.66 g/cm³. Its acoustic impedance is 21.1 MRayl.", "The three waves' speeds in km/s are 3.46, 2.34 and 2.34 along a. Over all directions they range from 1.60 to 3.98.", "Debye temperature: 217 K, from a mean speed of 2.22 km/s, which is over the single crystal's directions and weights the slowest waves most.", "Cahill's model gives 0.45 W/(m K) at 300 K for the conductivity that its lattice would have as a glass, which is roughly the least that it could have.", "Slack's formula gives 6.4 W/(m K) at 300 K, for 2 atoms in the primitive cell and a Grüneisen parameter of 1.75, which is only guessed from Poisson's ratio, 0.30. No scattering of phonons was calculated."]}, "run_times": {"this_calculation": ["The learned potential PET-OMat, finite-difference Hessian to precondition DFT's relaxation, 2 runs (2 atoms): 7 s each on 4 vCPUs (AMD EPYC).", "VASP, vdW-DF-cx relaxation in a fixed cell for the elastic constants, 2 runs (2 atoms, 7×7×7 k-mesh, 2 steps): 33 to 42 s each on 16 vCPUs (AMD EPYC).", "Together these used 21 vCPU-minutes."]}}